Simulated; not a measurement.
{"formula": "CaAg10Ga2", "space_group": "Fmmm", "property": "orbital make-up of the electronic states", "method": {"name": "r²SCAN, with Löwdin's projections of the states", "program": "our DFT code", "known_error": "In our tests on 61 crystals, our DFT code and VASP agreed within 0.05 eV on a centre and 1 point on a share nine times in ten, but another choice of orbitals often changes a share by 10 to 60% of itself, and typically moves a centre by 0.1 eV, or by 0.3 for an early metal's d and 0.7 for a metal's p."}, "notes": ["Our DFT code projects the states on free atoms' orbitals, made orthogonal by Löwdin's method, and our own script averages over energy, so counts and shares are approximate.", "A shell's centre is the mean energy of the middle 80% of its filled states, over all its element's atoms, and its marks are the means around their 10% and 90% points. Its count includes its share of the bonds, so a formally empty shell has one too.", "Energies are from the Fermi level, and states are counted down to −12 eV, or −17 for Ga 4s and Ga 4p. A shell may have gaps between its marks, so its centre is a mean and needn't be a level. Weight in a distant band can pull a mark far out, and the centre too.", "Densities of states are of both spins, and are converged to about 5%, except beside narrow peaks and in dips. Those at the Fermi level are averaged over about 0.1 eV, so beside a steep edge they take in its tail.", "The empty d shell of Ca is projected on for the shares, and not for the counts.", "The d shell of Ca is wide enough to take in part of the neighbours' states, so its weight at the Fermi level can be too high."], "caution": "Some of these results are doubtful; see the notes after them.", "values": {"filled_shells": {"Ag 4d": {"electrons_per_atom": 9.9, "centre_eV": -4.97, "lower_mark_eV": -6.2, "upper_mark_eV": -3.7}, "Ga 4s": {"electrons_per_atom": 1.3, "centre_eV": -6.79, "lower_mark_eV": -9.6, "upper_mark_eV": -1.5}, "Ga 4p": {"electrons_per_atom": 2.7, "centre_eV": -3.56, "lower_mark_eV": -7.4, "upper_mark_eV": -0.5}}, "states_at_the_fermi_level_per_eV_per_atom": 0.29, "mean_states_per_eV_per_atom_in_ranges_from_the_fermi_level": {"−1.5 to 0 eV": 0.28, "−0.3 to 0 eV": 0.28, "0 to 0.3 eV": 0.31, "0 to 1.5 eV": 0.32}, "shares_at_the_fermi_level_percent": {"Ga 4p": 24, "Ag 4d": 11, "Ca 3d": 9, "Ga 4s": 4, "the rest": 53}, "states_at_the_fermi_level_per_eV_per_atom_of_its_element": {"Ca 3d": 0.32, "Ag 4d": 0.042, "Ga 4s": 0.067, "Ga 4p": 0.44}}, "structure": {"cell": {"a": 5.345, "b": 13.37, "c": 13.417}, "sites": [["Ca", "4a", 0, 0, 0], ["Ag", "8e", 0.25, 0.25, 0], ["Ag", "16m", 0, 0.1065, 0.3892], ["Ag", "16m", 0, 0.1739, 0.177], ["Ga", "8d", 0.25, 0, 0.25]], "relaxed_in": "r²SCAN", "starting_structure": "a calculated one from the Alexandria database"}, "ground_state": {"method": "r²SCAN", "program": "our DFT code", "energy_above_hull_meV_per_atom": 54, "magnetic_order": "none"}, "notes_on_the_results": {"notes": ["Within 1.5 eV of the Fermi level the density of states, per eV and atom and averaged over about 0.1 eV, is highest (0.36) at +0.30 eV. Within 1.5 eV of the Fermi level it is lowest (0.24) at −1.30 eV.", "The rest of the states lies in shells that aren't named, such as most elements' outer s, or in no orbital, as between the atoms. At the Fermi level it is so large that the named shells are a poor description. Most metals' empty p shells aren't projected on, so their neighbours' counts and shares take in part of that weight."]}, "run_times": {"this_property": ["Our DFT code, r²SCAN single point with density of states, 2 runs (13 atoms, 8×8×8 k-mesh, 14×14×14 k-mesh for the density of states): 58 to 96 s each on 16 vCPUs.", "Of these, the runs added for the analysis of the shells (methods run: r²SCAN) used 15 vCPU-minutes.", "Of these, the runs added for the analysis of the Fermi level (methods run: r²SCAN) used 26 vCPU-minutes.", "A calculation may also rest on runs that weren't added for it."]}}